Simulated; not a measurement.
{"material": "rutile TiO₂ with 1 In for Ti and 1 V for Ti in 16 formula units, in the lowest arrangement found, stress-free", "wanted": "its permittivity, soft modes and gap, as a capacitor's dielectric", "series": ["rutile TiO₂ with 1 M for Ti and 1 V for Ti in 16 formula units, in the lowest arrangement found, stress-free: M changes", "rutile TiO₂ with n times 1 In for Ti and 1 V for Ti, in the lowest arrangement found, stress-free: the share changes", "rutile TiO₂ with 1 In for Ti in 16 formula units, made neutral, in the lowest arrangement found, stress-free: what makes it neutral changes", "rutile TiO₂ with 1 In for Ti and 1 M for Ti in 16 formula units, in the lowest arrangement found, stress-free: M changes"], "method": "Plane-wave PAW DFT in VASP 6.6.1 (a patched build, r10), at 0 K and without spin, in a neutral periodic cell, Ti₁₄InVO₃₂. It has a cutoff of 600 eV, mostly the GW potentials, a correction for Pulay stress, and 8 k-points, moved a quarter of a step off Γ. The learned potential PET-MAD relaxed all 6 distinct arrangements of the added and missing atoms. It then searched for distortions from 190 shaken starts, and PBEsol relaxed its lowest 7 minima and went on from the lowest. The arrangements had two searches, of which the second and longer favoured symmetric ones, and replaced the first only if PBEsol put it 3 meV per formula unit lower. Each functional relaxed the atoms and the lattice itself, and went on downhill wherever a vibration at Γ was unstable, alone or with a strain, whose stiffness was taken from the learned potential. So only distortions with this cell's period were tried. Force constants are by central differences: along all 141 directions in PBEsol, and along the soft and polar ones (18 in r²SCAN+rVV10 and 20 in the LDA) in the others, with PBEsol's between the rest. Optical permittivities and Born charges are by perturbation theory, which VASP doesn't have for meta-GGAs. So each permittivity that is labelled r²SCAN+rVV10 has that functional's structure and forces, but PBEsol's optical part and Born charges on that structure. For fields of 1 MV/cm, the atoms are relaxed at fixed strain under the field's forces on their zero-field Born charges, with the symmetry that the field leaves. Gaps are on a finer mesh through Γ. A hybrid's is for the r²SCAN+rVV10 structure, as PBEsol's gap there plus the hybrid's change from it on a coarse mesh. The dielectric-dependent hybrid is PBE0 with its share of exact exchange set to 1 over PBEsol's mean optical permittivity there.", "definitions": "Permittivities are relative and at fixed strain, for one domain with classical ions at 0 K, and have no part from moving walls, hopping defects or carriers. a, b and c are the conventional axes of the ideal rutile structure, as this cell deforms them. Where it shears them, values along a, b and c are along the three perpendicular directions that lie nearest to them. A mean is a third of the trace. A numerical range is for every force constant being 0.1 eV/Å² stiffer or softer, and a permittivity is given as over a value where a direction that carries a dipole is too flat to resolve. The permittivity between two fields is the change in electric displacement over the change in field, each applied to the relaxed cell. An axis's soft mode is the lowest transverse vibration that gives at least a tenth of the ions' permittivity along it, or else the one that gives most. Where several give about a tenth, a slight change in the forces can change which that is. A negative frequency is an imaginary one. A polar distortion is one that allows a polarisation which the ions on their ideal sites wouldn't, and may be only a dopant's off-centring. Shifts are from the nearest ideal sites, less the anions' mean shift. Their polarisation has no part from the electrons, and includes that of the atoms that move around a dopant or vacancy, which isn't ferroelectricity. Space groups hold within 0.012 Å, and coordinations are Hoppe's effective ones. A cell's framework is the bonds of the cations on Ti's sites, up to 1.3 times each one's mean length. The cell counts as its phase while it keeps most of the ideal framework's bonds, gains few others, and keeps roughly its shape, so it may be tilted, distorted, or rebuilt around a dopant.", "known_errors": ["Against measurements, where the first method is judged by marks that were set beforehand. In these checks alone, a cell with any polar distortion counts as having a 1/ε of 0, since none of the measured crystals is ferroelectric.", "1/ε of rutile, anatase, SnO₂ and GeO₂ at room temperature, in r²SCAN+rVV10, PBEsol and the LDA: 7 values are off by a mean 27%, 31% and 21%, or with signs −23%, −31% and −19% (mark 20%). That misses.", "1/ε of rutile, titanates and BaZrO₃ under 50 K, in r²SCAN+rVV10, PBEsol and the LDA: 6 values are off by a mean 32%, 49% and 31%, or with signs −27%, −49% and −2.7% (mark 20%). That misses.", "1/ε between undoped oxides or their axes, in r²SCAN+rVV10, PBEsol and the LDA: 20 changes are off by 23%, 24% and 26% of their mean size (mark 50%); the sign is right in 20, 20 and 20 of 20 (mark 80%). That passes. Scored again afterwards, with each polar cell's own permittivity: 20 changes are off by 24%, 26% and 26% of their mean size; the sign is right in 20, 19 and 20 of 20.", "1/ε with doping or alloying, in rutile, perovskites and MgO, where Al in rutile has only a sign, in r²SCAN+rVV10, PBEsol and the LDA: 7 changes are off by 132%, 122% and 136% of their mean size (mark 50%); the sign is right in 8, 5 and 7 of 10 (mark 80%). That misses. Scored again afterwards, with each polar cell's own permittivity: 7 changes are off by 62%, 72% and 63% of their mean size; the sign is right in 8, 6 and 7 of 10.", "SrTiO₃'s permittivity between ±1 MV/cm at room temperature, from a fit that is probably extrapolated, and which of two directions in rutile a field lowers more, in r²SCAN+rVV10, PBEsol and the LDA: 1 value is off by 39%, 54% and 17%, or with signs 39%, 54% and 17% (mark 30%); the sign is right in 1, 1 and 1 of 1 (mark 100%). That misses.", "Undoped oxides' soft modes at room temperature, in r²SCAN+rVV10, PBEsol and the LDA: 11 values are off by a mean 17%, 27% and 15%, or with signs −14%, −27% and −9% (mark 15%). That misses.", "Undoped oxides' lattice constants at room temperature, in r²SCAN+rVV10, PBEsol and the LDA: 12 values are off by a mean 0.2%, 0.3% and 1.2%, or with signs −0.2%, −0.3% and −1.2% (mark 0.5%). That passes.", "Undoped oxides' optical permittivity, which for the first method is PBEsol's on its structure, in r²SCAN+rVV10, PBEsol and the LDA: 7 values are off by a mean 15%, 16% and 15%, or with signs 15%, 16% and 15% (mark 10%). That misses.", "Undoped oxides' gaps, mostly optical ones, in HSE06, the dielectric-dependent hybrid, r²SCAN+rVV10, PBEsol and the LDA: 18 values are off by a mean 8%, 6%, 29%, 42% and 40%, or with signs −2.6%, 3.0%, −29%, −42% and −40% (mark 10%); 11 changes are off by 38%, 20%, 38%, 48% and 43% of their mean size (mark 50%); the sign is right in 10, 11, 10, 9 and 10 of 11 (mark 80%). That passes.", "Undoped rutile TiO₂ is much too soft here. Its permittivity in r²SCAN+rVV10 is about 270 along a and 440 along c, against a measured 90 and 167 at room temperature, and 115 and 251 at 4 K (Samara and Peercy). So it probably turns polar too readily with strain or dopants. In PBEsol even the stress-free crystal distorts, by its vibration at (½, ½, ¼), which the real one doesn't.", "A ferroelectric cell's permittivity is that of one frozen domain. So a dopant or strain that makes it more polar can lower it here, and yet raise it at room temperature, by bringing the Curie point nearer. No such permittivity has a check against measurements.", "A finer k-mesh moved a soft mode's force constant by up to 0.1 eV/Å² in rutile, anatase and SrTiO₃, which is about 3% of a permittivity of 100, and 30% of one of 1,000. Equivalent axes can differ by as much. Four cases were repeated whole on finer meshes, which moved their gaps by under 1%.", "In the first 63 repeats in Quantum ESPRESSO, with other potentials, PBEsol's 1/ε differed by a median 3%. Soft crystals differed more: KTaO₃'s permittivity was about 330 here and 2,500 there, and BaO's 109 and 75.", "A doped cell is one arrangement, and not an average over them. So the arrangement, and the cell's shape, can decide the sign of a change, and of a trend with the share.", "The learned potential slightly favours polar forms. Of the first 135 cells that were searched again from another seed, two ended lower, by 1 and 4 meV per formula unit. "], "doubts": ["Some of these results are doubtful; see the notes after them."], "static_permittivity_along_a_b_c": {"r²SCAN+rVV10": [150, 150, 248], "PBEsol": [162, 162, 210], "LDA": [129, 129, 205]}, "mean_static_permittivity": {"r²SCAN+rVV10": 183, "PBEsol": 178, "LDA": 154}, "principal_static_permittivities": {"r²SCAN+rVV10": [145, 154, 250], "PBEsol": [156, 164, 213], "LDA": [124, 131, 208]}, "optical_permittivity_along_a_b_c": {"PBEsol on the r²SCAN+rVV10 structure": [7.08, 7.08, 8.28], "PBEsol": [7.0, 7.0, 8.16], "LDA": [7.19, 7.19, 8.4]}, "along c (the most polarisable axis in PBEsol)": {"static_permittivity's_numerical_range": {"r²SCAN+rVV10": [231, 269], "PBEsol": [199, 224], "LDA": [195, 217]}, "permittivity_between_fields_of_±1_MV_per_cm": {"r²SCAN+rVV10": 202, "PBEsol": 253, "LDA": 182}, "polarisation_gained_in_each_field_uC_per_cm2": {"r²SCAN+rVV10": [21.42, 14.16], "PBEsol": [32.29, 12.32], "LDA": [18.17, 13.82]}, "energy_stored_in_each_field_J_per_cm3": {"r²SCAN+rVV10": [9.3, 6.26], "PBEsol": [13.22, 5.43], "LDA": [8.74, 6.26]}}, "soft_mode_along_a_b_c_per_cm": {"r²SCAN+rVV10": [73, 73, 74], "PBEsol": [71, 71, 92], "LDA": [124, 124, 86]}, "its_share_of_the_ions'_permittivity": {"r²SCAN+rVV10": [0.14, 0.14, 0.28], "PBEsol": [0.14, 0.14, 0.31], "LDA": [0.14, 0.14, 0.24]}, "the_cell's_lowest_and_highest_optical_vibration_per_cm": {"PBEsol": [63, 831]}, "gap_eV": {"r²SCAN+rVV10": 1.92, "PBEsol": 1.7, "LDA": 1.58, "HSE06": 3.06, "dielectric-dependent hybrid": 2.79}, "dielectric-dependent_hybrid's_share_of_exact_exchange": 0.134, "space_group": {"r²SCAN+rVV10": "Cm, whose arrangement is itself polar", "PBEsol": "Cm, whose arrangement is itself polar", "LDA": "Cm, whose arrangement is itself polar"}, "a_b_c_A": {"r²SCAN+rVV10": [4.606, 4.606, 2.967], "PBEsol": [4.617, 4.617, 2.958], "LDA": [4.573, 4.573, 2.934]}, "angles_deg": {"r²SCAN+rVV10": [90.0, 90.0, 90.3], "PBEsol": [90.0, 90.0, 90.3], "LDA": [90.0, 90.0, 90.2]}, "volume_per_formula_unit_A3": {"r²SCAN+rVV10": 31.48, "PBEsol": 31.52, "LDA": 30.67}, "mean_polar_shift_of_Ti_along_a_b_c_A": {"r²SCAN+rVV10": [-0.009, -0.009, -0.054], "PBEsol": [-0.008, -0.008, -0.077], "LDA": [-0.009, -0.009, -0.047]}, "polarisation_of_the_ions'_shifts_by_formal_charges_uC_per_cm2": {"r²SCAN+rVV10": 13.7, "PBEsol": 17.6, "LDA": 12.3}, "what_explains_them_in_r²SCAN+rVV10": {"by_element": {"Ti": {"mean_bond_A": 1.95, "shortest_bond_A": 1.833, "coordination": 5.8, "largest_shift_A": 0.17, "mean_PBEsol_born_charge_along_a_b_c_e": [6.04, 6.04, 7.36]}, "In": {"mean_bond_A": 2.11, "shortest_bond_A": 2.093, "coordination": 6.0, "largest_shift_A": 0.05, "mean_PBEsol_born_charge_along_a_b_c_e": [4.05, 4.05, 3.94]}, "V": {"mean_bond_A": 1.794, "shortest_bond_A": 1.732, "coordination": 4.3, "largest_shift_A": 0.24, "mean_PBEsol_born_charge_along_a_b_c_e": [6.12, 6.12, 6.29]}, "O": {"largest_shift_A": 0.2, "mean_PBEsol_born_charge_along_a_b_c_e": [-2.96, -2.96, -3.54]}}, "framework's_bonds": {"ideal": 96, "lost": 0, "new": 0}, "valence_edge": {"over_the_mean_potential_at_the_oxygen_cores_eV": 122.8, "elements'_shares": {"O": 0.97}}, "conduction_edge": {"over_the_mean_potential_at_the_oxygen_cores_eV": 124.71, "elements'_shares": {"V": 0.59, "Ti": 0.24, "O": 0.17}}}, "changes": {"from": "rutile TiO₂, stress-free", "1000 over the mean static permittivity": {"r²SCAN+rVV10": 2.4, "PBEsol": 3.5, "LDA": 2.4, "methods_agree_on_the_sign": "yes"}, "the permittivity between fields of ±1 MV/cm along the most polarisable axis": {"r²SCAN+rVV10": -102.0, "PBEsol": -162.0, "LDA": -90.0, "methods_agree_on_the_sign": "yes"}, "the gap, in eV": {"r²SCAN+rVV10": -0.29, "PBEsol": -0.17, "LDA": -0.26, "HSE06": -0.34, "dielectric-dependent hybrid": -0.21, "methods_agree_on_the_sign": "yes"}}, "r²SCAN+rVV10_structure": {"cell_A": [[4.593, 4.593, 5.934], [4.594, 4.594, -5.935], [-4.619, 4.619, -5.935]], "fractional_positions": {"Ti": "0.1212 0.3813 0.9924; 0.0025 0.0001 0.0042; 0.3668 0.1351 0.9828; 0.1210 0.8793 0.5000; 0.9834 0.5039 0.5000; 0.3594 0.6281 0.5000; 0.2483 0.2568 0.5000; 0.4896 0.0087 0.5000; 0.8759 0.1160 0.5000; 0.2487 0.7539 0.9970; 0.6288 0.8738 0.0076; 0.4983 0.5043 0.9958; 0.8840 0.6179 0.0172; 0.7517 0.2509 0.0030", "In": "0.6240 0.3699 0.5000", "V": "0.7246 0.7551 0.5000", "O": "0.1000 0.0958 0.5000; 0.2227 0.2773 0.6964; 0.4751 0.0303 0.6936; 0.0263 0.4737 0.3036; 0.0991 0.5969 0.9996; 0.2814 0.2240 0.3064; 0.1588 0.1497 0.0056; 0.3481 0.3475 0.9977; 0.5995 0.0965 0.0004; 0.0284 0.9727 0.8056; 0.2773 0.7236 0.8001; 0.1503 0.6518 0.5000; 0.3505 0.8473 0.5000; 0.5314 0.4714 0.8031; 0.2283 0.7745 0.1969; 0.3858 0.4087 0.5000; 0.5986 0.6147 0.5000; 0.7886 0.2147 0.8207; 0.4679 0.5354 0.1793; 0.6595 0.1285 0.5000; 0.8655 0.3408 0.5000; 0.7228 0.2782 0.1944; 0.9772 0.0237 0.1999; 0.7319 0.7694 0.6931; 0.9665 0.5293 0.6940; 0.5388 0.9625 0.3069; 0.4026 0.9048 0.9948; 0.7725 0.7233 0.3060; 0.6533 0.6553 0.9944; 0.8504 0.8453 0.0023; 0.9079 0.3996 0.0052; 0.9046 0.8979 0.5000"}}, "notes_on_the_results": {"doubts": ["In PBEsol a field of 1 MV/cm seems to switch the cell to another polarisation or form, which may even lie slightly lower, so the permittivity between the fields includes that jump, and may not be reversible.", "In r²SCAN+rVV10, PBEsol and the LDA the cell is polar, so its permittivity may be a frozen ferroelectric's, and far from that at room temperature."]}, "run_times": ["a search with the learned potential PET-MAD, 3 runs (48 atoms): 112 to 202 s each on 16 vCPUs (Intel Xeon).", "a search with the learned potential PET-MAD, 3 runs (48 atoms): 188 to 571 s each on 32 vCPUs (AMD EPYC, Intel Xeon).", "PBEsol relaxation in VASP, 26 runs (48 atoms): 97 to 1,346 s each on 32 vCPUs (AMD EPYC, Intel Xeon).", "PBEsol forces on displaced atoms in VASP, 25 runs (48 atoms): 1,878 to 4,068 s each on 32 vCPUs (AMD EPYC, Intel Xeon).", "r²SCAN+rVV10 relaxation in VASP, 5 runs (48 atoms): 721 to 1,577 s each on 32 vCPUs (AMD EPYC).", "PBEsol permittivity and Born charges by perturbation theory in VASP, 3 runs (48 atoms): 2,232 to 4,992 s each on 32 vCPUs (AMD EPYC, Intel Xeon).", "r²SCAN+rVV10 forces on displaced atoms in VASP, 13 runs (48 atoms): 985 to 2,697 s each on 32 vCPUs (AMD EPYC, Intel Xeon).", "r²SCAN+rVV10 relaxation under constant forces in VASP, 4 runs (48 atoms): 2,280 to 3,317 s each on 32 vCPUs (AMD EPYC, Intel Xeon).", "r²SCAN+rVV10 levels on a fine mesh in VASP (48 atoms): 1,759 s on 32 vCPUs (AMD EPYC).", "PBEsol relaxation under constant forces in VASP, 4 runs (48 atoms): 438 to 1,251 s each on 32 vCPUs (AMD EPYC, Intel Xeon).", "PBEsol levels on a fine mesh in VASP, 4 runs (48 atoms): 929 to 1,361 s each on 32 vCPUs (AMD EPYC).", "LDA relaxation in VASP, 3 runs (48 atoms): 297 to 1,032 s each on 32 vCPUs (AMD EPYC).", "LDA forces on displaced atoms in VASP, 8 runs (48 atoms): 327 to 2,780 s each on 32 vCPUs (AMD EPYC, Intel Xeon).", "LDA permittivity and Born charges by perturbation theory in VASP (48 atoms): 3,885 s on 32 vCPUs (Intel Xeon).", "LDA relaxation under constant forces in VASP, 2 runs (48 atoms): 1,159 to 1,284 s each on 32 vCPUs (AMD EPYC).", "LDA levels on a fine mesh in VASP (48 atoms): 1,034 s on 32 vCPUs (AMD EPYC).", "HSE06 single point in VASP, 3 runs (48 atoms): 1,562 to 2,548 s each on 32 vCPUs (AMD EPYC).", "dielectric-dependent hybrid single point in VASP (48 atoms): 1,736 s on 32 vCPUs (AMD EPYC)."]}